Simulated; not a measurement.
{"formula": "Sc6CrRu5", "space_group": "Cmmm", "property": "electric field gradients and quadrupole couplings", "method": {"name": "r²SCAN", "program": "dft", "known_error": "In our tests on 74 crystals, none a known magnet or with a U, 83 quadrupole couplings lay typically 10% from the measured ones, but small ones can be far off, and in four salts with nearly degenerate d orbitals Fe's Mössbauer splittings were mostly 1.6 to 3 times too large."}, "notes": ["The gradients are for atoms at rest. Vzz is the tensor's principal value of largest size. A coupling is the size of eQVzz/h, for the isotope's tabulated quadrupole moment Q (Stone, IAEA, INDC(NDS)-0833, 2021). A site's number counts its element's sites in the structure's order.", "The gradients are those of the magnetic state, whose order, uneven filling of the orbitals or slight distortion can give a site a gradient or an asymmetry that the structure's symmetry forbids. Where it makes a site's atoms differ, the largest is given. An NQR line leaves out the hyperfine field of that order, which would split it.", "The remaining notes are on the crystal's structure and ground state.", "r²SCAN puts the magnetic metals Cr, Fe and Co too low in energy beside many of their compounds, so one that has been made can seem unstable, most of all where that element is among its competing phases.", "r²SCAN can give a metal moments that are too large, or that the real one lacks, and can choose the wrong order."], "caution": "Some of these results are doubtful; see the notes after them.", "structure": {"cell": {"a": 4.536, "b": 13.659, "c": 6.464}, "sites": [["Sc", "4k", 0, 0, 0.263], ["Sc", "8n", 0, 0.3287, 0.2554], ["Cr", "2b", 0.5, 0, 0], ["Ru", "2c", 0.5, 0, 0.5], ["Ru", "4i", 0, 0.1616, 0], ["Ru", "4j", 0, 0.1666, 0.5]], "relaxed_in": "r²SCAN", "starting_structure": "a calculated one from the Alexandria database"}, "values": {"sites": {"Sc1": {"Vzz_1e21_V_per_m2": 1.27, "asymmetry": 0.88, "Vzz_axis": "along a", "isotope": "45Sc", "quadrupole_coupling_size_MHz": 6.74, "highest_NQR_line_MHz": 1.32}, "Sc2": {"Vzz_1e21_V_per_m2": 0.75, "asymmetry": 0.64, "Vzz_axis": "along its bonds to Cr and Ru", "isotope": "45Sc", "quadrupole_coupling_size_MHz": 3.99, "highest_NQR_line_MHz": 0.818}, "Cr": {"Vzz_1e21_V_per_m2": 0.86, "asymmetry": 0.09, "isotope": "53Cr", "quadrupole_coupling_size_MHz": 3.12, "highest_NQR_line_MHz": 1.56}, "Ru1": {"Vzz_1e21_V_per_m2": -2.47, "asymmetry": 0.18, "isotope": "101Ru", "quadrupole_coupling_size_MHz": 27.4, "highest_NQR_line_MHz": 8.17}, "Ru2": {"Vzz_1e21_V_per_m2": -1.6, "asymmetry": 0.23, "isotope": "101Ru", "quadrupole_coupling_size_MHz": 17.8, "highest_NQR_line_MHz": 5.27}, "Ru3": {"Vzz_1e21_V_per_m2": null}}}, "ground_state": {"method": "r²SCAN", "program": "dft", "energy_above_hull_meV_per_atom": 16, "magnetic_order": "antiferromagnetic"}, "notes_on_the_results": {"notes": ["In 10²¹ V/m², Vzz comes out as +0.79 (asymmetry 0.83) at Ru3. That isn't given as a value, since it changes much with the k-points.", "At Sc1, a coarser mesh of k-points changes the gradient by 6%.", "At Sc2, a coarser mesh of k-points changes the gradient by 7%.", "At Cr, Ru1 and Ru2, a coarser mesh of k-points may change the gradient by up to a quarter, or by 0.04 × 10²¹ V/m² where it is small.", "Where the asymmetry is near 1, Vzz's sign and axis say little."]}, "run_times": {"this_property": ["r²SCAN single point with electric field gradients, 2 runs (24 atoms, spin-polarised): 48 s (216 k-points) and 95 s (576 k-points) on 16 vCPUs (AMD EPYC)."]}}